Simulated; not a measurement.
{"formula": "Sc2Hf2BiSb", "space_group": "I4mm", "property": "plasma frequency and Fermi velocity", "method": {"name": "r²SCAN", "program": "The DFT code and BoltzTraP2 26.3.1", "known_error": "In our tests on 28 metals, its plasma frequencies missed the measured ones by 13% in the median and were mostly too high, most of all in the magnets Fe and FeSn, at 1.7 and 2.6 times the measured."}, "notes": ["BoltzTraP2 interpolated the bands from 161 irreducible k-points. The sums over the Fermi surface are at 300 K, without spin–orbit coupling. The plasma frequency is Drude's, unscreened. All electrons are taken to have one mean free path λ, which isn't calculated. Correlations that make electrons heavier are left out."], "values": {"plasma_frequency_eV": 3.34, "rms_fermi_velocity_1e5_m_per_s": 3.27, "resistivity_times_mean_free_path_1e-16_ohm_m2": 15.5, "lowest_plasma_frequency_eV": 2.74, "highest_plasma_frequency_eV": 3.61, "resistivity_times_mean_free_path_along_best_axis_1e-16_ohm_m2": 13.6, "resistivity_times_mean_free_path_along_worst_axis_1e-16_ohm_m2": 21.9}, "structure": {"cell": {"a": 4.183, "c": 15.956}, "sites": [["Sc", "2a", 0, 0, 0], ["Sc", "2a", 0, 0, 0.3446], ["Hf", "4b", 0, 0.5, 0.1672], ["Bi", "2a", 0, 0, 0.8115], ["Sb", "2a", 0, 0, 0.5299]], "relaxed_in": "r²SCAN", "starting_structure": "a calculated one from the Open Quantum Materials Database"}, "ground_state": {"method": "r²SCAN", "program": "dft", "energy_above_hull_meV_per_atom": 84, "magnetic_order": "none"}, "notes_on_the_results": {"notes": ["The plasma frequency is 3.61 eV in the ab plane and 2.74 along c, with a root mean square of 3.34. On their own k-mesh, these sums have 0.93 states per eV and atom at the Fermi level.", "The resistivity times λ is 13.6 × 10⁻¹⁶ Ω m² in the ab plane and 21.9 along c, with a harmonic mean of 15.5."]}, "run_times": {"this_property": ["r²SCAN single point with band energies, 2 runs (6 atoms, 400 k-points): 24 s (bands at 60 k-points) and 31 s (bands at 161 k-points) on 4 vCPUs (AMD EPYC).", "r²SCAN single point with band energies (6 atoms, 400 k-points, bands at 320 k-points): 18 s on 16 vCPUs (AMD EPYC).", "BoltzTraP2, band interpolation and Boltzmann transport, 2 runs (6 atoms, 5 bands): 3 s (60 irreducible k-points) and 3 s (161 irreducible k-points) on 4 vCPUs (AMD EPYC).", "Together these used 8.9 vCPU-minutes."]}}